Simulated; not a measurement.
{"material": "amorphous Sn₆₅In₂₁Zn₁₄ oxide", "family": "amorphous oxide semiconductors", "design": {"base": "Sn", "second": "Zn", "second_percent": 14, "third": "In", "third_percent": 21, "fourth": null, "fourth_percent": 0}, "nominal_atomic_percent": {"In": 7.62, "O": 63.7, "Sn": 23.59, "Zn": 5.08}, "method": "One cell of this glass, which learned potentials quenched from the melt and DFT then relaxed. One cell's values scatter about the glass's. Springs kept the hot anions from pairing. So fast a quench leaves more disorder than a real glass has, and the composition may really crystallise or unmix. VASP then calculated the cells in r²SCAN+rVV10 at one k-point, without spin. A cell counts as relaxed if no force is over 0.15 eV/Å. A learned potential proposes how the ions follow a strain or a field, and directions in which it slides are pinned. That can leave one cell's modulus a fifth too high. The moduli are Voigt's averages, an upper bound. Neighbours are counted within 1.32 times the cation's usual distance to its three nearest anions, and their means are over the cations. The mean bond length averages each kind of bond's median. The formation energy is from the elements' crystals and molecules, whose runs had their own cutoff and k-meshes, with no correction. The electrons' responses are plain r²SCAN's. ε∞ is from our DFT code, by perturbation theory on a 3×3×3 mesh, with the cells as VASP had relaxed them. The ions' part of κ is VASP's, with Born charges from a finite field at one k-point. The spectrum is VASP's, of independent electrons on a 3×3×3 mesh, with the empty bands raised by HSE06's shift. Tauc's line is fitted where α is 30,000 to 200,000 per cm, and no gap is given where it ends well below the cells' lowest transitions. The index is at 633 nm, from our DFT code's ε∞, with that spectrum's dispersion.", "check_against_measurements": {"summary": "Against measurements on dense films and bulk glasses of oxides and oxynitrides, this method's mean error, and its root-mean-square error in a change, were: density 1% low and 5% (45 cases); Young's modulus 18% low and 21% (29 cases); index 1% high and 3% (34 cases); dielectric constant κ 3% low and 37% (76 cases); Tauc gap 13% low and 23% (31 cases, and 1 with no value). Over amorphous materials of all sorts, they were 1% high and 2% for 50 bond lengths, and 1% high and 13% for 53 coordination numbers. No formation energy or thermal conductivity was compared. Those cases had ε∞ from VASP's finite field at one k-point, so the index and κ with our DFT code's ε∞ haven't been compared with measurements.", "properties": {"density": {"bar": "met", "least_change_taken_as_resolved": "12%"}, "Young's modulus": {"bar": "missed, with an error in a change of 21% (23% among films), against a bar of 11% and 64% for predicting no change", "least_change_taken_as_resolved": "26%"}, "refractive index": {"bar": "missed, with an error in a change of 4.1% among films, against a bar of 3.5% and 19% for predicting no change", "least_change_taken_as_resolved": "7%"}, "dielectric constant κ": {"bar": "missed, with an error in a change of 37% (45% among films), against a bar of 15% and 90% for predicting no change", "least_change_taken_as_resolved": "57%"}, "mean bond length": {"bar": "missed, with an error in a change of 2.7% among films, against a bar of 2% and 22% for predicting no change", "least_change_taken_as_resolved": "4%"}, "mean coordination number": {"bar": "missed, with an error in a change of 13% (15% among films), against a bar of 10% and 69% for predicting no change", "least_change_taken_as_resolved": "17%"}}}, "atoms_in_the_cell": {"In": 8, "O": 65, "Sn": 24, "Zn": 5}, "density_g_per_cm3": 6.355, "youngs_modulus_gpa": 102.143, "mean_coordination": 5.568, "mean_bond_length_angstrom": 2.078, "formation_energy_ev_per_atom": -1.714, "static_dielectric_constant": 12.508, "refractive_index": 2.116, "bulk_modulus_gpa": 96.82, "shear_modulus_gpa": 38.569, "electronic_dielectric_constant": 4.238, "hse06_gap_between_levels_at_gamma_ev": 2.187, "failures": [], "structure_from_the_learned_potential": {"cubic_cell_side_angstrom": 11.029, "positions_angstrom": {"In": [[9.651, 4.962, 6.934], [2.922, 4.382, 3.961], [6.357, 0.943, 9.308], [8.008, 6.668, 1.603], [4.055, 4.291, 9.425], [5.184, 7.489, 3.318], [7.132, 10.17, 3.599], [4.218, 8.95, 8.943]], "O": [[10.707, 6.509, 7.973], [0.341, 10.158, 1.095], [7.029, 7.435, 8.837], [3.858, 0.526, 5.049], [5.224, 8.582, 10.736], [10.024, 1.428, 8.866], [8.626, 9.41, 7.839], [8.739, 11.013, 2.246], [7.872, 10.918, 10.262], [7.393, 1.546, 7.528], [3.629, 10.56, 7.523], [5.622, 2.827, 9.053], [7.587, 3.971, 5.629], [10.839, 3.125, 7.082], [5.067, 0.557, 10.989], [7.566, 8.633, 1.028], [8.913, 2.459, 0.356], [4.855, 3.609, 3.467], [1.049, 6.402, 3.033], [9.717, 7.8, 2.378], [2.186, 8.241, 8.887], [1.445, 0.966, 7.208], [6.149, 5.931, 2.332], [5.341, 9.535, 2.604], [0.152, 4.244, 9.462], [2.667, 6.045, 5.243], [7.033, 3.641, 2.162], [0.768, 9.367, 3.764], [5.034, 2.63, 6.172], [2.919, 2.633, 8.541], [1.178, 3.568, 3.275], [9.669, 2.95, 3.223], [5.518, 5.22, 10.673], [9.81, 1.326, 5.429], [2.308, 3.062, 5.578], [1.312, 1.758, 10.564], [8.171, 4.373, 8.305], [9.453, 8.946, 10.362], [6.094, 9.891, 8.54], [2.721, 8.31, 1.134], [10.866, 9.848, 6.767], [0.916, 0.876, 4.127], [2.264, 8.817, 6.161], [10.931, 5.0, 1.175], [3.096, 0.317, 1.753], [6.836, 1.203, 3.494], [7.221, 7.997, 3.567], [6.12, 9.655, 5.536], [3.523, 8.392, 4.099], [8.936, 9.639, 4.674], [8.659, 5.676, 3.465], [2.521, 5.485, 10.519], [3.853, 3.188, 0.411], [10.639, 4.618, 5.117], [2.848, 5.53, 7.991], [8.241, 7.225, 6.232], [5.445, 6.002, 4.924], [0.618, 7.233, 10.84], [3.004, 10.294, 10.334], [4.79, 7.966, 7.041], [10.744, 7.362, 5.317], [0.517, 10.2, 9.304], [3.522, 5.548, 2.191], [5.455, 5.102, 7.743], [8.431, 5.622, 10.908]], "Sn": [[1.572, 7.686, 4.552], [6.926, 8.555, 7.077], [9.506, 9.454, 1.29], [0.349, 2.645, 5.004], [1.612, 10.002, 7.643], [1.896, 6.31, 1.2], [4.181, 6.075, 6.563], [9.016, 7.618, 4.348], [8.274, 2.001, 2.226], [7.195, 8.942, 10.137], [10.644, 10.604, 4.929], [6.754, 4.673, 3.989], [9.572, 10.582, 9.153], [1.277, 6.195, 9.096], [5.122, 4.367, 1.41], [0.833, 2.376, 8.719], [4.293, 9.848, 0.992], [9.743, 4.142, 10.837], [10.577, 4.779, 3.118], [4.087, 9.645, 5.628], [3.303, 1.731, 6.69], [1.392, 9.103, 10.768], [3.167, 1.376, 0.008], [6.56, 3.39, 7.321]], "Zn": [[9.199, 1.829, 7.13], [7.03, 5.574, 9.459], [9.993, 8.087, 7.126], [5.245, 1.803, 4.35], [1.506, 10.822, 2.636]]}}, "structure_relaxed_by_dft": {"cubic_cell_side_angstrom": 11.029, "positions_angstrom": {"In": [[9.652, 4.975, 6.924], [2.929, 4.384, 3.973], [6.356, 0.942, 9.305], [8.023, 6.646, 1.596], [4.058, 4.293, 9.428], [5.168, 7.476, 3.297], [7.128, 10.161, 3.61], [4.217, 8.96, 8.942]], "O": [[10.709, 6.513, 7.976], [0.339, 10.15, 1.098], [7.03, 7.444, 8.845], [3.85, 0.529, 5.04], [5.216, 8.586, 10.744], [10.028, 1.422, 8.866], [8.63, 9.44, 7.819], [8.753, 11.013, 2.251], [7.865, 10.92, 10.28], [7.388, 1.539, 7.527], [3.635, 10.567, 7.521], [5.612, 2.819, 9.05], [7.583, 3.966, 5.628], [10.84, 3.134, 7.084], [5.066, 0.553, 10.985], [7.563, 8.617, 1.046], [8.901, 2.452, 0.351], [4.854, 3.608, 3.465], [1.048, 6.405, 3.035], [9.714, 7.791, 2.389], [2.188, 8.232, 8.882], [1.449, 0.964, 7.208], [6.157, 5.935, 2.318], [5.341, 9.533, 2.604], [0.163, 4.247, 9.464], [2.666, 6.052, 5.25], [7.035, 3.636, 2.159], [0.77, 9.371, 3.764], [5.035, 2.638, 6.169], [2.92, 2.633, 8.545], [1.185, 3.571, 3.276], [9.67, 2.954, 3.207], [5.525, 5.211, 10.671], [9.803, 1.334, 5.42], [2.312, 3.068, 5.588], [1.306, 1.739, 10.554], [8.176, 4.367, 8.296], [9.442, 8.939, 10.367], [6.094, 9.896, 8.547], [2.726, 8.312, 1.13], [10.875, 9.846, 6.752], [0.928, 0.885, 4.134], [2.27, 8.818, 6.162], [10.923, 4.998, 1.174], [3.089, 0.328, 1.744], [6.824, 1.192, 3.476], [7.201, 7.99, 3.605], [6.122, 9.682, 5.554], [3.522, 8.394, 4.093], [8.94, 9.635, 4.662], [8.655, 5.669, 3.474], [2.52, 5.479, 10.527], [3.856, 3.182, 0.418], [10.635, 4.617, 5.116], [2.851, 5.533, 7.99], [8.244, 7.218, 6.25], [5.432, 5.989, 4.916], [0.615, 7.237, 10.844], [2.996, 10.299, 10.319], [4.796, 7.967, 7.037], [10.744, 7.352, 5.321], [0.501, 10.175, 9.296], [3.53, 5.564, 2.192], [5.462, 5.1, 7.742], [8.436, 5.61, 10.899]], "Sn": [[1.57, 7.691, 4.557], [6.934, 8.565, 7.085], [9.507, 9.442, 1.302], [0.353, 2.65, 5.006], [1.612, 10.002, 7.643], [1.899, 6.319, 1.203], [4.187, 6.078, 6.567], [9.01, 7.609, 4.357], [8.274, 1.993, 2.227], [7.185, 8.943, 10.156], [10.64, 10.614, 4.924], [6.754, 4.671, 3.987], [9.562, 10.583, 9.167], [1.283, 6.201, 9.098], [5.121, 4.369, 1.412], [0.832, 2.378, 8.714], [4.287, 9.856, 0.998], [9.748, 4.129, 10.832], [10.583, 4.781, 3.12], [4.092, 9.648, 5.62], [3.311, 1.731, 6.692], [1.391, 9.106, 10.769], [3.168, 1.376, 11.017], [6.564, 3.387, 7.322]], "Zn": [[9.196, 1.836, 7.126], [7.036, 5.578, 9.444], [9.999, 8.091, 7.132], [5.239, 1.799, 4.339], [1.511, 10.827, 2.643]]}}, "run_times": ["r²SCAN response to a field in our DFT code, 4 runs (102 atoms): 29 to 33 s each on one H100."]}